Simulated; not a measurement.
{"formula": "Sc6Rh7Ga16", "space_group": "Fm-3m", "property": "optical response and colour of a metal", "method": {"name": "r²SCAN", "program": "dft", "known_error": "In our tests on 21 metals, its reflectance near 633 nm missed the measured one by 4 percentage points in the median, but by 19 to 28 in copper, TiN and AuAl₂, and in an earlier test by 38 in VN."}, "notes": ["The spectrum is that of independent particles, without local fields or spin–orbit coupling. The free electrons' damping isn't calculated, but taken as 0.1 eV. The transitions between bands are smeared by 0.1 eV, and their lifetimes, which would smooth peaks and dips, are left out.", "A reflectance is a flat surface's at normal incidence, and the colour is that of its mirror reflection in daylight. They and ε are means over polarisations. The film is free-standing and has that mean ε, and the sunlight is AM1.5G. The sphere is far smaller than the wavelength, and a value for a range is a mean over photon energy.", "The lowest plasmon is taken as the first energy at which ε₁ rises through zero with an ε₂ under 2, or under 5 if that zero is sharp. The strongest peak of energy loss can lie far higher. Over 8 eV ε₁ often grazes zero, so the plasmon can be many eV wide, and another zero could have counted. Its energy hasn't been tested against measurement."], "structure": {"cell": {"a": 12.322}, "sites": [["Sc", "24e", 0.2846, 0, 0], ["Rh", "4a", 0, 0, 0], ["Rh", "24d", 0, 0.25, 0.25], ["Ga", "32f", 0.1236, 0.1236, 0.1236], ["Ga", "32f", 0.3429, 0.3429, 0.3429]], "relaxed_in": "r²SCAN", "starting_structure": "a calculated one from the Materials Project"}, "values": {"unscreened_plasma_energy_of_free_electrons_eV": 1.8, "lowest_plasmon_eV": 16.32, "interband_onset_eV": null, "reflectance_percent": {"450 nm": 44, "550 nm": 52, "633 nm": 50, "650 nm": 50}, "permittivity_at_633_nm": {"ε1": 1.6, "ε2": 18}, "interband_ε2": {"0.5 eV": 78, "0.75 eV": 69, "1 eV": 46, "1.25 eV": 30, "1.5 eV": 19, "2 eV": 18, "3 eV": 11, "5 eV": 11}, "colour_CIELAB": {"L*": 77, "a*": -2, "b*": 8, "C*": 8}, "sunlight_absorbed_by_an_opaque_piece_percent": 43, "daylight_through_a_10_nm_film_percent": 28, "absorption_of_a_small_sphere_in_water_um2_per_um3": {"400 to 700 nm": 18, "700 to 1350 nm": 6.0}, "mean_interband_ε2_from_800_to_2500_nm": 47}, "ground_state": {"method": "r²SCAN", "program": "dft", "energy_above_hull_meV_per_atom": 57, "magnetic_order": "none"}, "notes_on_the_results": {"notes": ["The mean ε₁ first rises through zero at 0.41 eV, but with an ε₂ of 85 that is too damped to count as a plasmon. The lowest zero that is sharp, or has little loss, is the plasmon at 16.32 eV.", "Up to 8 eV, the mean ε₂ of the transitions between bands has a local peak of 13 at 4.6 eV. It is already over 1 at 0.3 eV, the lowest energy that is looked at, so no onset is given. A clear window, in which it stays under 1 just above the plasmon, is looked for only where the plasmon lies under 5 eV.", "The absorption of a small sphere of it in water has no strong, clear peak between 0.5 and 5 eV, but rises to 43 μm² per μm³ by 5 eV. The sphere's plasmon needs ε₁ near −3.5 and a small ε₂."]}, "run_times": {"this_property": ["r²SCAN single point with independent-particle optics (29 atoms, 5×5×5 k-mesh, 205 empty bands): 14 min on 16 vCPUs (AMD EPYC)."]}}